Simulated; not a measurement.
{"material": "ZnPS₃ on WSe₂", "family": "stacked monolayers of unlike semiconductors", "design": {"first": "WSe2", "second": "ZnPS3"}, "what": "The band offsets of one monolayer on another. The barrier for an electron is the second sheet's conduction edge less the first's, and for a hole the first's valence edge less the second's. Where a sheet's two faces are of different elements, the one named last faces the other sheet. A polar sheet's free structure may be given either way up. No sheet's stability was tested. Structures are Cartesian, in Å.", "method": "Each free sheet is relaxed in r²SCAN+rVV10 within its structure type, after a rough relaxation in PBEsol. Its band edges against the vacuum are HSE06's, with r²SCAN's shift by spin–orbit coupling. A slightly strained common cell, relaxed in r²SCAN+rVV10, adds the dipole that joining makes. It stands for a twisted or incommensurate stack, on which the spacing and binding depend. The sheets' mixing of states and screening of each other are left out, as are excitons, and an alloy is one ordered cell. All is in VASP, without spin polarisation.", "check_against_measurements": {"summary": "No barrier for electrons was scored against a measurement in this family. Five between dichalcogenides of Mo, W or Pt were missed by 0.07 eV on average (Baranowski 2017, Li 2021, Catanzaro 2023, Zhao 2024, Zhang 2025). The one that was found for another sheet, from MoS₂ into BN, is converted from two measurements for holes that disagree (Xing 2020, Huberich 2026), and the calculation is 1.3 eV under their mean. The barrier for holes failed its check, mostly through doubtful measurements that it missed by up to 2.8 eV, as from WSe₂ into SnS₂ (Zribi 2019). It was 0.4 to 0.5 eV too small into BN from three dichalcogenides (Ulstrup 2019, Sushko 2020, Magorrian 2022), and 0.4 too large from MoSe₂ into PbI₂ (Xiao 2020). From WS₂ into GaS it is 0.97 eV, against 0.58 for stoichiometric GaS and 0.92 for a sulphur-poor film (Lu 2021). The least change below is a guess from those misses. No binding energy was checked.", "properties": {"barrier for electrons": {"bar": "unchecked", "least_change_taken_as_resolved": "0.6 eV"}}, "failed": {"barrier for holes": "an error in a change of 1.12 eV, against a bar of 0.35 and 1.07 for predicting no change, mostly through three doubtful measurements among nine"}}, "caution": "Some of these results are doubtful; see the notes after them.", "first": {"name": "WSe2", "formula": "WSe2", "structure_type": "trigonal prisms, like MoS₂", "edges_against_the_facing_vacuum_eV": {"r2SCAN": {"valence": -5.308, "conduction": -3.622}, "HSE06": {"valence": -5.493, "conduction": -3.472}, "HSE06_with_spin_orbit_shift": {"valence": -5.248, "conduction": -3.527}}, "edges_in_this_cell's_zone": ["K", "K"], "gap_eV": 1.72, "least_direct_gap_eV": 1.72, "vacuum_rise_from_far_to_facing_side_eV": -0.0, "before_relaxing": {"symbols": ["Se", "W", "Se"], "cell": [[3.3667, 0.0, 0.0], [-1.68335, 2.915648, 0.0], [0.0, 0.0, 17.362545]], "positions": [[-0.0, 1.943765, 7.0], [0.0, 0.0, 8.681272], [-0.0, 1.943765, 10.362545]]}, "relaxed": {"symbols": ["Se", "W", "Se"], "cell": [[3.304491, 0.0, 0.0], [-1.652245, 2.861773, 0.0], [0.0, 0.0, 17.333978]], "positions": [[-0.0, 1.907849, 7.0], [-0.0, 0.0, 8.666989], [-0.0, 1.907849, 10.333978]]}}, "second": {"name": "ZnPS3", "formula": "ZnPS3", "structure_type": "a honeycomb of cations around pairs of P, like FePS₃", "edges_against_the_facing_vacuum_eV": {"r2SCAN": {"valence": -6.322, "conduction": -3.535}, "HSE06": {"valence": -6.744, "conduction": -3.314}, "HSE06_with_spin_orbit_shift": {"valence": -6.748, "conduction": -3.318}}, "edges_in_this_cell's_zone": ["K", "Γ"], "gap_eV": 3.43, "least_direct_gap_eV": 3.683, "vacuum_rise_from_far_to_facing_side_eV": 0.0, "before_relaxing": {"symbols": ["Zn", "P", "S", "Zn", "P", "S", "S", "S", "S", "S"], "cell": [[6.01046, -0.0, 0.0], [-3.00523, 5.205211, 0.0], [0.0, 0.0, 17.233791]], "positions": [[-0.002636, 3.471663, 8.616895], [-0.002636, 0.001522, 7.511393], [1.977072, 0.001522, 7.0], [3.002595, 1.736592, 8.616895], [3.002595, 5.206733, 9.722397], [3.992448, 3.492256, 10.233791], [0.987218, 1.715998, 10.233791], [1.022887, 5.206733, 10.233791], [2.012741, 3.492256, 7.0], [-0.992489, 1.715998, 7.0]]}, "relaxed": {"symbols": ["Zn", "P", "S", "Zn", "P", "S", "S", "S", "S", "S"], "cell": [[5.941912, 0.0, 0.0], [-2.970956, 5.145847, 0.0], [0.0, 0.0, 17.199653]], "positions": [[-0.002606, 3.432069, 8.599826], [5.939306, 0.001505, 7.505527], [1.957733, 0.001505, 6.999999], [2.96835, 1.716787, 8.599826], [5.939306, 0.001505, 9.694125], [3.948519, 3.449649, 10.199653], [0.977563, 1.699208, 10.199653], [3.978968, 0.001505, 10.199653], [1.988181, 3.449649, 6.999999], [4.959137, 1.699208, 6.999999]]}}, "alignment": "type I, with both carriers lowest in WSe₂", "barriers_from_first_into_second_eV": {"electron": 0.179, "hole": 1.53}, "stack": {"principal_strains": [[-0.0013, -0.0013], [0.0013, 0.0013]], "spacing_A": 3.546, "rigid_binding_meV_per_A2": 15.64, "rise_of_second_sheet_by_the_dipole_eV": -0.03, "before_relaxing": {"symbols": ["Se", "W", "Se", "Se", "W", "Se", "Se", "W", "Se", "Se", "W", "Se", "Se", "W", "Se", "Se", "W", "Se", "Se", "W", "Se", "Se", "W", "Se", "Se", "W", "Se", "Se", "W", "Se", "Se", "W", "Se", "Se", "W", "Se", "Se", "W", "Se", "Zn", "P", "S", "Zn", "P", "S", "S", "S", "S", "S", "Zn", "P", "S", "Zn", "P", "S", "S", "S", "S", "S", "Zn", "P", "S", "Zn", "P", "S", "S", "S", "S", "S", "Zn", "P", "S", "Zn", "P", "S", "S", "S", "S", "S"], "cell": [[11.899177, 0.0, 0.0], [5.949589, 10.304991, 0.0], [0.0, 0.0, 23.872632]], "positions": [[10.526196, 8.191146, 7.0], [9.153213, 9.512299, 8.666989], [10.526196, 8.191146, 10.333978], [13.72982, 7.398455, 7.0], [12.356838, 8.719607, 8.666989], [13.72982, 7.398455, 10.333978], [5.034268, 6.605763, 7.0], [15.560463, 7.926916, 8.666989], [5.034268, 6.605763, 10.333978], [8.237892, 5.813072, 7.0], [6.86491, 7.134224, 8.666989], [8.237892, 5.813072, 10.333978], [11.441517, 5.02038, 7.0], [10.068535, 6.341533, 8.666989], [11.441517, 5.02038, 10.333978], [2.745964, 4.227688, 7.0], [13.272159, 5.548841, 8.666989], [2.745964, 4.227688, 10.333978], [5.949589, 3.434997, 7.0], [4.576607, 4.75615, 8.666989], [5.949589, 3.434997, 10.333978], [9.153214, 2.642305, 7.0], [7.780231, 3.963458, 8.666989], [9.153214, 2.642305, 10.333978], [12.356838, 1.849614, 7.0], [10.983856, 3.170766, 8.666989], [12.356838, 1.849614, 10.333978], [3.661286, 1.056922, 7.0], [2.288303, 2.378075, 8.666989], [3.661286, 1.056922, 10.333978], [6.86491, 0.264231, 7.0], [5.491928, 1.585383, 8.666989], [6.86491, 0.264231, 10.333978], [16.018124, 9.77653, 7.0], [8.695553, 0.792692, 8.666989], [16.018124, 9.77653, 10.333978], [7.322571, 8.983838, 7.0], [0.0, 0.0, 8.666989], [7.322571, 8.983838, 10.333978], [6.262198, 3.606504, 15.272805], [0.31261, 0.171506, 16.367104], [2.305968, 3.624105, 16.872632], [3.287404, 1.889005, 15.272805], [0.31261, 0.171506, 14.178506], [4.299327, 0.171507, 13.672978], [4.26884, 3.624105, 13.672978], [1.294045, 1.871402, 13.672978], [5.280763, 1.871402, 16.872632], [2.275481, 0.171506, 16.872632], [12.211786, 3.606504, 15.272805], [6.262198, 0.171506, 16.367104], [8.255557, 3.624105, 16.872632], [9.236992, 1.889005, 15.272805], [6.262198, 0.171506, 14.178506], [10.248916, 0.171507, 13.672978], [10.218428, 3.624105, 13.672978], [7.243634, 1.871402, 13.672978], [11.230351, 1.871402, 16.872632], [8.225069, 0.171506, 16.872632], [9.236992, 8.758999, 15.272805], [3.287404, 5.324002, 16.367104], [5.280763, 8.7766, 16.872632], [6.262198, 7.0415, 15.272805], [3.287404, 5.324002, 14.178506], [7.274122, 5.324002, 13.672978], [7.243634, 8.776601, 13.672978], [4.268839, 7.023898, 13.672978], [8.255557, 7.023898, 16.872632], [5.250275, 5.324001, 16.872632], [15.186581, 8.758999, 15.272805], [9.236993, 5.324002, 16.367104], [11.230351, 8.7766, 16.872632], [12.211787, 7.0415, 15.272805], [9.236993, 5.324002, 14.178506], [13.22371, 5.324002, 13.672978], [13.193223, 8.776601, 13.672978], [10.218428, 7.023898, 13.672978], [14.205146, 7.023898, 16.872632], [11.199864, 5.324001, 16.872632]]}, "relaxed": {"symbols": ["Se", "W", "Se", "Se", "W", "Se", "Se", "W", "Se", "Se", "W", "Se", "Se", "W", "Se", "Se", "W", "Se", "Se", "W", "Se", "Se", "W", "Se", "Se", "W", "Se", "Se", "W", "Se", "Se", "W", "Se", "Se", "W", "Se", "Se", "W", "Se", "Zn", "P", "S", "Zn", "P", "S", "S", "S", "S", "S", "Zn", "P", "S", "Zn", "P", "S", "S", "S", "S", "S", "Zn", "P", "S", "Zn", "P", "S", "S", "S", "S", "S", "Zn", "P", "S", "Zn", "P", "S", "S", "S", "S", "S"], "cell": [[11.899177, 0.0, 0.0], [5.949589, 10.304991, 0.0], [0.0, 0.0, 24.087594]], "positions": [[10.527573, 8.192137, 7.00155], [9.155756, 9.514635, 8.668593], [10.528401, 8.194727, 10.340658], [13.730329, 7.39796, 7.002204], [12.35831, 8.719137, 8.672222], [13.731675, 7.395638, 10.342869], [5.035705, 6.604344, 7.000874], [15.560851, 7.923716, 8.669224], [5.038782, 6.60391, 10.337203], [8.239985, 5.812624, 7.001877], [6.867354, 7.13386, 8.668254], [8.243258, 5.815193, 10.33887], [11.442056, 5.020274, 7.002405], [10.071404, 6.343205, 8.671049], [11.441785, 5.02206, 10.343961], [2.745943, 4.228176, 7.002829], [13.272176, 5.54871, 8.672371], [2.745611, 4.228369, 10.342788], [5.950455, 3.434729, 7.003777], [4.577872, 4.754903, 8.671946], [5.951559, 3.435828, 10.344606], [9.152641, 2.641905, 7.002701], [7.781373, 3.963047, 8.672905], [9.152496, 2.640813, 10.342956], [12.356025, 1.851287, 7.001903], [10.981704, 3.172413, 8.671263], [12.351431, 1.849921, 10.337014], [3.661997, 1.059102, 7.001719], [2.286854, 2.379238, 8.670902], [3.658143, 1.060182, 10.340151], [6.86484, 0.264174, 7.003388], [5.491662, 1.586444, 8.67326], [6.863741, 0.26329, 10.34259], [16.016998, 9.775792, 7.001135], [8.695079, 0.792106, 8.671824], [16.017365, 9.770479, 10.335725], [7.323975, 8.984226, 7.0], [-0.001215, 9.3e-05, 8.66737], [7.324557, 8.985972, 10.330666], [6.255665, 3.596304, 15.4881], [0.313062, 0.172033, 16.580276], [2.307688, 3.62543, 17.08324], [3.289621, 1.895879, 15.486619], [0.312611, 0.173591, 14.390946], [4.30028, 0.168419, 13.887404], [4.270338, 3.627319, 13.880241], [1.302994, 1.869902, 13.89154], [5.28189, 1.869372, 17.08613], [2.273364, 0.172447, 17.083562], [12.204511, 3.596883, 15.490509], [6.262295, 0.171566, 16.57661], [8.25755, 3.624249, 17.084494], [9.240105, 1.897079, 15.4862], [6.262239, 0.171648, 14.385367], [10.249604, 0.178499, 13.892158], [10.220486, 3.625557, 13.882105], [7.244775, 1.871386, 13.882097], [11.232302, 1.870189, 17.087594], [8.222442, 0.172477, 17.081228], [9.230885, 8.748785, 15.492239], [3.286924, 5.323687, 16.577232], [5.282126, 8.778536, 17.084321], [6.265068, 7.048649, 15.488013], [3.283912, 5.324692, 14.385734], [7.268834, 5.320853, 13.890962], [7.243275, 8.775146, 13.89726], [4.263132, 7.028112, 13.890999], [8.257687, 7.021265, 17.086942], [5.246875, 5.325394, 17.081762], [15.179044, 8.746827, 15.491489], [9.236458, 5.322932, 16.577228], [11.23266, 8.77749, 17.082754], [12.215558, 7.0489, 15.485103], [9.234619, 5.322847, 14.386293], [13.22192, 5.325959, 13.880806], [13.19334, 8.778867, 13.878223], [10.216368, 7.019141, 13.879362], [14.205758, 7.02135, 17.087246], [11.196842, 5.325648, 17.080777]]}}, "notes_on_the_results": {"warnings": ["One barrier is too near zero for this method to settle the type of alignment."]}, "run_times": ["r²SCAN+rVV10 relaxation of a free sheet in VASP, on 10×10 k-points (3 atoms): 314 s on 16 vCPUs (Intel Xeon).", "r²SCAN and HSE06 bands of a free sheet in VASP, on 18×18 k-points (3 atoms): 209 s on 16 vCPUs (Intel Xeon).", "r²SCAN bands of a free sheet with spin–orbit coupling in VASP, on 36×36 k-points (3 atoms): 575 s on 16 vCPUs (AMD EPYC).", "r²SCAN+rVV10 relaxation of a free sheet in VASP, on 6×6 k-points (10 atoms): 965 s on 16 vCPUs (AMD EPYC).", "r²SCAN and HSE06 bands of a free sheet in VASP, on 6×6 k-points (10 atoms): 198 s on 60 vCPUs (AMD EPYC).", "r²SCAN bands of a free sheet with spin–orbit coupling in VASP, on 6×6 k-points (10 atoms): 126 s on 60 vCPUs (Intel Xeon).", "r²SCAN+rVV10 search for the stack's spacing in VASP, on 2×2 k-points (79 atoms): 1,745 s on 60 vCPUs (Intel Xeon).", "r²SCAN+rVV10 relaxation of the stack in VASP, on 2×2 k-points (79 atoms): 1,533 s on 60 vCPUs (AMD EPYC).", "r²SCAN+rVV10 energy and dipole of the stack in VASP, on 2×2 k-points (79 atoms): 636 s on 60 vCPUs (AMD EPYC).", "r²SCAN+rVV10 energy and dipole of the stack's lower sheet in VASP, on 2×2 k-points (39 atoms): 3,738 s on 60 vCPUs (AMD EPYC).", "r²SCAN+rVV10 energy and dipole of the stack's upper sheet in VASP, on 2×2 k-points (40 atoms): 138 s on 60 vCPUs (AMD EPYC)."]}